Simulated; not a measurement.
{"formula": "CdThTeO6", "space_group": "P-31c", "property": "Bader charges", "method": {"name": "r²SCAN, with Bader's analysis of the density", "program": "our DFT code", "known_error": "In our tests on over 100 crystals, our DFT code's and VASP's mean charges of an element differed by 0.01 e in the median, and by about 0.3 e at most, in perchlorates, where our DFT code's match a calculation with all the electrons."}, "notes": ["A Bader charge is not an oxidation state: in a salt it's usually smaller, and in an alloy it also counts how the atoms share the space.", "Our own script averages the atoms' charges, and gives any maximum of the density on a bond between two like atoms of a non-metal or metalloid to those atoms.", "The values leave out spin–orbit coupling.", "The remaining notes are on the crystal's structure and ground state.", "The gap in r²SCAN is typically 20 to 30% too narrow, by our tests."], "values": {"mean_charges_e": {"Cd": 1.35, "Th": 2.89, "Te": 3.45, "O": -1.28}, "mean_basin_volumes_Å3": {"Cd": 14.3, "Th": 18.6, "Te": 8.4, "O": 14.3}}, "structure": {"cell": {"a": 5.487, "c": 9.741}, "sites": [["Cd", "2c", "1/3", "2/3", 0.25], ["Th", "2b", 0, 0, 0], ["Te", "2d", "2/3", "1/3", 0.25], ["O", "12i", 0.0496, 0.3735, 0.6363]], "relaxed_in": "r²SCAN", "starting_structure": "a calculated one from the Alexandria database"}, "ground_state": {"method": "r²SCAN", "program": "our DFT code", "energy_above_hull_meV_per_atom": 27, "magnetic_order": "none"}, "run_times": {"this_property": ["Our DFT code, r²SCAN single point with Bader charges (18 atoms, 196 k-points): 30 s on 4 vCPUs (Intel Xeon)."]}}